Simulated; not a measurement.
{"formula": "Sr2CaBi2Cu2O8", "space_group": "Ccc2", "property": "Bader charges", "method": {"name": "r²SCAN+U+rVV10 (U = 3 eV on Cu), with Bader's analysis of the density", "program": "our DFT code", "known_error": "In our tests on over 100 crystals, our DFT code's and VASP's mean charges of an element differed by 0.01 e in the median, and by about 0.3 e at most, in perchlorates, where our DFT code's match a calculation with all the electrons."}, "notes": ["A Bader charge is not an oxidation state: in a salt it's usually smaller, and in an alloy it also counts how the atoms share the space.", "Our own script averages the atoms' charges, and gives any maximum of the density on a bond between two like atoms of a non-metal or metalloid to those atoms.", "The values leave out spin–orbit coupling.", "The remaining notes are on the crystal's structure and ground state.", "In our tests on ten oxides and oxychlorides of divalent Cu, the gap in r²SCAN with a U missed measured ones by 0.4 eV on average, and was from 1.0 too narrow to 0.4 too wide.", "r²SCAN+U+rVV10 can choose the wrong magnetic order, or give one to a crystal that really has none.", "Where Cu is beyond divalent, the gap and the moments can be false: r²SCAN with a U gave both to LaCuO₃, whose films are paramagnetic metals (Wang et al., arXiv:2504.07369, 2025)."], "structure": {"cell": {"a": 5.433, "b": 31.061, "c": 5.358}, "sites": [["Sr", "8d", 0.2462, 0.1451, 0], ["Ca", "4c", 0.25, 0.25, 0.0006], ["Bi", "8d", 0.231, 0.4478, 0.5326], ["Cu", "8d", 0.2496, 0.2989, 0.5004], ["O", "8d", 0.0003, 0.3013, 0.2501], ["O", "8d", 0.0005, 0.2003, 0.7509], ["O", "8d", 0.1459, 0.4444, 0.9249], ["O", "8d", 0.2214, 0.1159, 0.4958]], "relaxed_in": "r²SCAN+U+rVV10 (U = 3 eV on Cu)", "starting_structure": "a calculated one from the Alexandria database"}, "values": {"mean_charges_e": {"Sr": 1.6, "Ca": 1.57, "Bi": 1.69, "Cu": 1.06, "O": -1.28}, "mean_basin_volumes_Å3": {"Sr": 16.5, "Ca": 10.9, "Bi": 24.9, "Cu": 9.9, "O": 14.1}}, "ground_state": {"method": "r²SCAN+U+rVV10", "program": "our DFT code", "energy_above_hull_meV_per_atom": 20, "magnetic_order": "antiferromagnetic"}, "run_times": {"this_property": ["Our DFT code, r²SCAN+U+rVV10 single point with Bader charges (30 atoms, 96 k-points, spin-polarised): 3.7 min on 16 vCPUs (AMD EPYC)."]}}